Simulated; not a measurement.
{"formula": "Ba2Ca(BO3)2", "space_group": "C2/m", "property": "point defect", "of": {"defect": "V on Ca's site"}, "method": {"name": "r²SCAN supercell at one k-point, searched from several starting structures in PBEsol, corrected for its size, and set against HSE06's band edges", "program": "VASP 6.6.1, with our DFT code for the band edges and the permittivity, and pydefect 0.10.1 for the correction", "known_error": "Twenty-nine levels of Ti to Cu, nearly all in tetrahedral semiconductors, were 0.2 eV from measured ones on average, but both in gaps of over 3.5 eV were 0.8 too high; formation energies were 0.5 eV off for Schottky and Frenkel pairs, nearly all in halides, and a like calculation of neutral oxygen vacancies was 0.8 eV off."}, "notes": ["Charges from +3 to −1 were calculated, in a supercell of 66 atoms whose images lie 9.7 Å apart. There, at one mean-value k-point, away from Γ, VASP relaxed 27 defect structures with PBEsol, and then, with r²SCAN, the best at each charge that the defect held. A relaxation stops, often at its first step in the second functional, once it is predicted to gain under 4 meV more in the first or 8 meV in the second, and that gain is counted. One that runs out of steps may have up to 50 meV left. The size correction (after Kumagai and Oba) uses a static permittivity of 10.9 to 13.0 by axis.", "Only the nearest neighbours are listed, so longer bonds may be left out.", "The remaining notes are on the crystal's structure and ground state.", "The gap in r²SCAN is typically 20 to 30% too narrow, by our tests."], "caution": "Some of these results are doubtful; see the notes after them.", "structure": {"cell": {"a": 9.674, "b": 5.446, "c": 6.64, "beta": 119.52}, "sites": [["Ba", "4i", 0.2115, 0, 0.6843], ["Ca", "2a", 0, 0, 0], ["B", "4i", 0.4371, 0, 0.2449], ["O", "4i", 0.2771, 0, 0.1763], ["O", "8j", 0.0176, 0.2805, 0.2733]], "relaxed_in": "r²SCAN", "starting_structure": "a measured one from the Crystallography Open Database"}, "values": {"stable_charges": null, "transition_levels": null, "formation_energy_with_fermi_level_at_valence_band_top_eV": null, "formation_energy_with_fermi_level_in_mid_gap_eV": null}, "ground_state": {"method": "r²SCAN", "program": "our DFT code", "energy_above_hull_meV_per_atom": 0, "magnetic_order": "none"}, "notes_on_the_results": {"notes": ["The band edges are HSE06's, by our DFT code, 5.9 eV apart. Aligned by the mean electrostatic potential, HSE06's valence-band top lies 0.82 eV below r²SCAN's, and its conduction-band bottom 0.34 eV above r²SCAN's, whose gap is 4.73 eV with the supercell's settings. Unless it is said below, a deep level stays put while those edges move, so its depth changes by that edge's shift.", "The defect's levels aren't settled, since at a charge of +1 a run didn't finish or didn't settle.", "The study goes on without counting those runs of the defect, so none of the numbers below is settled. As the Fermi level rises through the gap, the defect's charge goes from +3 to +2, then +1, then 0. (+3/+2) lies 0.70 eV above the valence-band top and 5.19 eV below the conduction-band bottom. (+2/+1) lies 1.70 eV above the valence-band top and 4.19 eV below the conduction-band bottom. (+1/0) lies 3.20 eV above the valence-band top and 2.70 eV below the conduction-band bottom.", "At a charge of +3, it has 6 O at 1.90 to 1.98 Å, where Ca had 6 O at 2.32 Å. At a charge of +2, with one unpaired electron and 90% of the atoms' spin on one V, it has 6 O at 1.97 to 2.05 Å, where Ca had 6 O at 2.32 Å. At a charge of +1, with two unpaired electrons and 97% of the atoms' spin on one V, it has 6 O at 2.04 to 2.18 Å, where Ca had 6 O at 2.32 Å. At a charge of 0, with three unpaired electrons and 97% of the atoms' spin on one V, it has 6 O at 2.18 to 2.26 Å, where Ca had 6 O at 2.32 Å.", "Formation energy, not settled: 0.06 eV with the Fermi level in mid-gap (−5.29 eV at the valence-band top and 0.31 eV at the conduction-band bottom), under the conditions of growth that favour the defect most, with chemical potentials, counted from the elements at 0 K, of −0.83 eV for V and −3.33 eV for Ca, in equilibrium with solid VB from the Materials Project, solid Ba₃V₂O₈ from the Materials Project, solid BaV₁₀O₁₅ from the Materials Project and solid Ba₃V(BO₃)₃ (structure by analogy). Where the energy is below zero, the defect would form until it had moved the Fermi level.", "At a charge of 0 the defect can capture a hole from the valence-band top, which frees 3.20 eV. Its luminescence isn't settled, since its levels aren't, so these numbers are only for information. The atoms then move, by 2.8 amu^½ Å in mass-weighted distance, and give 1.25 eV to phonons, so the emission peaks at 1.95 eV. Of that relaxation, 0.45 eV is the correction for the cell's size, mostly for the ions' polarisation beyond it. The motion and its forces are only those within the cell. By the forces that set off that motion, the phonons' mean energy is 77 meV, and so the Huang–Rhys factor is 16. That makes the band 0.73 eV wide at half its height in the cold, and 0.77 eV at 300 K. The two states' parabolas cross 0.76 eV up, which is the classical barrier to capture without light. Any error in HSE06's gap passes into these energies.", "At a charge of +1 and 0 at least one starting structure didn't settle, or rearranged the whole cell, and is left out. Where V has a partly filled d or f shell, its levels are less sure, since r²SCAN misplaces such a shell."]}, "run_times": {"this_property": ["Our DFT code, r²SCAN single point (11 atoms, 60 k-points): 13 s on 4 vCPUs (AMD EPYC).", "Our DFT code, HSE06 single point (11 atoms, 36 k-points): 19 s on 16 vCPUs (AMD EPYC).", "Our DFT code, r²SCAN single point with band energies (11 atoms, 135 k-points, bands at 4 k-points): 17 s on 4 vCPUs (AMD EPYC).", "Our DFT code, r²SCAN DFPT Γ-point phonons, permittivity and Born charges with their ground state (11 atoms, 60 k-points, further k-points of its own for the field's response): 18 s on 16 vCPUs (AMD EPYC).", "pydefect, finite-size charge corrections, 27 runs: 2 to 3 s each on 4 vCPUs (AMD EPYC), summing to 73 s.", "Its runs, timed or not, include those on the perfect crystal, and any on an element, but not those behind its hull of competing phases."]}}